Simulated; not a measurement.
{"formula": "CuGa2AsSe2", "space_group": "I-4m2", "property": "Seebeck coefficient against doping and temperature", "of": {"carriers": "holes"}, "method": {"name": "Boltzmann equation at a constant relaxation time, on HSE06's bands with spin–orbit coupling, as our own script fitted them to its levels and r²SCAN's", "program": "The DFT code and BoltzTraP2 26.3.1", "known_error": "In our tests on 16 doped crystals with gaps under 1 eV in r²SCAN, it missed 66 measured coefficients by 20 μV/K in the median, and nine in ten by under 70. Our checks add no k-points between the lines that a note describes, so a value can occasionally be off by several times what they show, above all where many bands cross near an edge, as in a supercell."}, "notes": ["Each mass is that of one parabolic band with as many holes and the same conductivity or Seebeck coefficient. Those are of the holes alone, and count the undoped crystal's own among them.", "The values without an axis are for grains of all orientations side by side.", "While one sign of carrier conducts, the coefficient depends on how the relaxation time changes with energy, and not on its length. The second set of values has scattering in proportion to the density of states, which in doped crystals missed measurements by more, nearly always falling short, and sometimes had the wrong sign.", "Doping only moves the Fermi level in the static crystal's bands, which is crude at 10²¹ per cm³. Phonon drag and polarons are left out, and whether the crystal can be so doped or so heated isn't calculated.", "The remaining notes are on the crystal's structure and ground state.", "r²SCAN puts Cu's and Ag's filled d levels too high, so such a compound's gap is typically 0.6 to 1.1 eV too narrow, and can close."], "caution": "Some of these results are doubtful; see the notes after them.", "values": {"net_doping_per_cm3": [1e+18, 1e+19, 1e+20, 1e+21], "seebeck_coefficient_microvolt_per_K": {"300 K": [451, 270, 127, 48], "600 K": [592, 397, 218, 91], "900 K": [579, 470, 282, 128]}, "seebeck_coefficient_with_scattering_by_density_of_states_microvolt_per_K": {"300 K": [320, 148, 63, 10], "600 K": [467, 278, 123, 26], "900 K": [-251, 332, 177, 50]}, "seebeck_coefficient_by_axis_microvolt_per_K": {"a": {"300 K": [445, 266, 126, 49], "600 K": [590, 395, 217, 97], "900 K": [586, 473, 285, 137]}, "c": {"300 K": [470, 281, 129, 45], "600 K": [598, 402, 220, 75], "900 K": [562, 464, 273, 103]}}, "conductivity_over_relaxation_time_1e18_per_ohm_m_s": {"300 K": [0.052, 0.5, 4.6, 38], "600 K": [0.045, 0.45, 4.3, 36], "900 K": [0.044, 0.4, 3.9, 33]}, "conductivity_over_relaxation_time_by_axis_1e18_per_ohm_m_s": {"a": {"300 K": [0.059, 0.55, 5.0, 40], "600 K": [0.049, 0.49, 4.7, 39], "900 K": [0.047, 0.44, 4.3, 37]}, "c": {"300 K": [0.04, 0.39, 3.8, 34], "600 K": [0.037, 0.37, 3.6, 30], "900 K": [0.036, 0.33, 3.3, 26]}}, "undoped_seebeck_coefficient_microvolt_per_K": {"600 K": -483, "900 K": -315}, "undoped_seebeck_coefficient_with_scattering_by_density_of_states_microvolt_per_K": {"600 K": -695, "900 K": -456}, "undoped_seebeck_coefficient_by_axis_microvolt_per_K": {"a": {"600 K": -468, "900 K": -305}, "c": {"600 K": -515, "900 K": -339}}, "undoped_conductivity_over_relaxation_time_1e18_per_ohm_m_s": {"600 K": 0.001, "900 K": 0.029}, "undoped_conductivity_over_relaxation_time_by_axis_1e18_per_ohm_m_s": {"a": {"600 K": 0.001, "900 K": 0.03}, "c": {"600 K": 0.00094, "900 K": 0.027}}, "undoped_carriers_of_each_sign_per_cm3": {"600 K": 3500000000000000.0, "900 K": 1.1e+17}, "fermi_level_below_the_valence_band_top_eV": {"300 K": [-0.06, 0.01, 0.1, 0.3], "600 K": [-0.2, -0.07, 0.06, 0.29], "900 K": [-0.37, -0.19, 0.0, 0.26]}, "conductivity_mass_in_electron_masses": {"300 K": [0.54, 0.56, 0.61, 0.74], "600 K": [0.62, 0.63, 0.65, 0.78], "900 K": [0.7, 0.7, 0.72, 0.84]}, "seebeck_mass_in_electron_masses": {"300 K": [0.72, 0.8, 1.0, 1.6], "600 K": [1.1, 1.1, 1.2, 1.6], "900 K": [1.3, 1.3, 1.4, 1.6]}, "highest_power_factor_over_relaxation_time_1e10_W_per_m_K2_s": {"300 K": 8.7, "600 K": 30, "900 K": 55}, "doping_at_that_power_factor_per_cm3": {"300 K": 8e+20, "600 K": 8e+20, "900 K": 1e+21}, "seebeck_coefficient_at_that_power_factor_microvolt_per_K": {"300 K": 53, "600 K": 99, "900 K": 128}, "with_a_coefficient_of_at_least_100_microvolt_per_K": {"highest_power_factor_over_relaxation_time_1e10_W_per_m_K2_s": {"300 K": 7.9, "600 K": 30}, "doping_at_that_power_factor_per_cm3": {"300 K": 2e+20, "600 K": 8e+20}, "seebeck_coefficient_at_that_power_factor_microvolt_per_K": {"300 K": 102, "600 K": 100}}, "gap_of_these_bands_eV": 0.82}, "structure": {"cell": {"a": 3.963, "c": 16.921}, "sites": [["Cu", "2a", 0, 0, 0], ["Ga", "4e", 0, 0, 0.3337], ["As", "2c", 0, 0.5, 0.25], ["Se", "4f", 0, 0.5, 0.5803]], "relaxed_in": "r²SCAN", "starting_structure": "a calculated one, made by putting other elements into a structure from the Materials Project or the Crystallography Open Database and relaxing it with the learned potential PET-OMat"}, "ground_state": {"method": "r²SCAN", "program": "dft", "energy_above_hull_meV_per_atom": 12, "magnetic_order": "none"}, "notes_on_the_results": {"notes": ["The bands are r²SCAN's, corrected by a fit to HSE06's own levels at 54 k-points. Near the edges the fit misses a point that is left out of it by about 6 meV, on average.", "The bands have a gap of 0.82 eV, against a gap of 0.15 eV in r²SCAN with spin–orbit coupling. HSE06 was made self-consistent on a thin k-mesh, which can widen a narrow gap by about 0.05 eV.", "Within 0.3 eV of their top, the valence bands have maxima at Γ (one valley) and at Γ (one valley, with one spin, 0.07 eV lower). Where the coupling parts the spins, a valley that is named for a point may lie beside it.", "The sums count the calculated bands' states within 1.2 eV of the band edges, with BoltzTraP2's limit on the Fermi function's argument (fd._FD_XMAX) set to 60. For the second set, our script finds the mean squared velocity at each energy in bins of 0.005 meV, on up to eight randomly shifted k-meshes.", "BoltzTraP2 interpolated the bands from 509 k-points that symmetry leaves distinct, and misses further points near the edges by about 1 meV. The crystal's lattice planes lie up to 8.5 Å apart, so each k-point near a band edge was put on a line of 16 across the zone, at right angles to those planes. As a check, the sums were repeated with lines of half as many, and with a Fourier series that is smoother from one line to the next, each time with other random shifts. That changes the given tables of Seebeck coefficients and conductivities by 1% or less, with a coefficient's size taken as at least 86 μV/K and at most 500.", "The undoped crystal's own electrons and holes change the coefficient by 10 μV/K or more up to 10¹⁸ per cm³ at 900 K, and the second set's often at heavier doping and lower temperature too. Those values hang on the gap, and on giving electrons and holes the same relaxation time.", "The undoped values hang on the gap, and the coefficient above all on the assumption that electrons and holes have the same relaxation time. At 600 K they hold only for a perfect crystal, since a real one's defects can outnumber so few carriers. At 300 K so few carriers cross the gap that they aren't given.", "The highest power factor is sought among the dopings of 10¹⁷ to 10²¹ per cm³ that give the coefficient the carriers' own sign, and leave the Fermi level within 0.5 eV of the gap. At 900 K it is still rising at one of those limits. At 300 and 600 K its coefficient is under 100 μV/K in size, so the carriers' own conduction of heat would leave a poor thermoelectric."]}, "run_times": {"this_property": ["r²SCAN+SOC single point with band energies, 6 runs (6 atoms, 128 k-points): from 15 s (bands at 55 k-points) to 45 s (bands at 114 k-points) on 16 vCPUs, summing to 3.0 min.", "r²SCAN+SOC single point with band energies, 3 runs (6 atoms, 128 k-points): from 24 s (bands at 15 k-points) to 24 s (bands at 14 k-points) on 4 vCPUs (AMD EPYC), summing to 72 s.", "Gaussian-process model of a hybrid's correction to the bands, 3 runs: 2 s each on 4 vCPUs (AMD EPYC), summing to 6 s.", "HSE06+SOC single point with band energies, 2 runs (6 atoms, 25 k-points, light settings): 97 s (bands at 20 k-points) and 2.4 min (bands at 28 k-points) on 16 vCPUs (AMD EPYC).", "BoltzTraP2, band interpolation and Boltzmann transport, 3 runs (6 atoms, 8 bands): from 14 s to 33 s (both of those: 509 irreducible k-points) on 4 vCPUs (AMD EPYC), summing to 73 s.", "BoltzTraP2, band interpolation and search for valleys (6 atoms, 8 bands, 172 irreducible k-points): 16 s on 4 vCPUs (AMD EPYC).", "Together these used 2.1 vCPU-hours."]}}